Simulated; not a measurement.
{"subject": "A step of wet etching: the Si–O bond of Si(NH₂)₃–OSiH₃, attacked in water by H₃PO₄ with H₃O⁺, with 3 further water molecules", "context": "The cluster is a free molecule that stands for one site of silicon oxynitride, with no lattice to hold it. The etchant is met in hot phosphoric acid. Clusters and etchants are crossed systematically, so this needn't be a workable etch, and one step's rate isn't a film's etch rate.", "cluster_smiles": "N[Si:1](N)(N)[O:2][SiH3]", "etchant_smiles": "[OH:3]P(O)(O)=O.[OH3+]", "numbered_atoms": "1 is the centre, 2 leaves it, and 3 or an atom like it attacks. Protons on N, O, S and halogens are free to move, so the names are of the starting forms.", "total_charge": 1, "method": {"search": "A learned potential (OrbMol-v2), with a correction for the solvent that we fitted to DFT, searched at random for the complexes, intermediates and saddles, with protons passing directly or by way of the other molecules. It kept only paths on which the named etchant breaks the named bond, though a water may bind the centre too, and which leave the cluster's other bonds whole. So an attack by another of the molecules, on another bond or on a capping group may be faster. Most of that search ran on a quicker network that we taught to copy the potential, which then refined the lowest. All structures are closed shells, so no path by way of radicals, or of the solid's own electrons and holes, was searched.", "structures_and_vibrations": "B3LYP-D4 in PySCF, in a C-PCM continuum of water with SMD's radii (but at least 2 Å for metals), then converged the lowest candidates, followed each saddle downhill to both its ends by relaxations in short steps, and gave the vibrations, by differences of its forces. Its basis is def2-SVP on H to F, and def2-TZVP on heavier atoms without the main groups' f functions, with diffuse functions on N, chalcogens and halogens. Every structure, vibration and energy here is from DFT or beyond. ", "energies": "Final energies are single points by PySCF, in the def2-TZVPD basis with density fitting, in SMD's continuum of water at 25 °C, with SMD18's radii for Br and I and at least 2 Å for each metal. Elements past Kr have def2's scalar-relativistic core potentials, and there is no other relativity, no spin–orbit coupling and no counterpoise correction. The second continuum is C-PCM, with 1.2 times the van der Waals radii (1.32 Å for H, and at least 2.4 Å for metals) and no surface tensions. The values in a vacuum are on the same structures. There most ions with two or more negative charges don't bind their last electrons, which only the basis holds in. CCSD(T) is a composite estimate of its basis limit in a vacuum, with ωB97M-V's solvation energy added: Hartree–Fock in quadruple zeta, MP2's correlation extrapolated from triple and quadruple zeta (both by PySCF), and Psi4's DLPNO-CCSD(T) less its local MP2 in triple zeta, with its normal cut-offs, but for a tight one on pairs and looser ones on triples. The bases are jun-cc-pV(n+d)Z for H, B to F and Al to Cl, cc-pwCVnZ for the d block, and aug-cc-pwCVnZ less its highest diffuse shell for the heavier p block, with core potentials from Cu on. The d block's outer cores and the heavier p block's d shells are correlated, and other cores are frozen. On 14 small reactions of ours, the local approximation was 0.014 eV (0.6% of their mean size) from canonical CCSD(T) on average, and at most 0.04 eV (3%), and bound every complex a little too weakly.", "charges_and_bond_orders": "Charges, Wiberg's bond orders (both in intrinsic atomic orbitals) and frontier levels are ωB97M-V's in SMD. Atoms are numbered by their lines in that point's own structure, and angles are in degrees.", "free_energies": "A free energy adds to each method's energy the zero-point and thermal terms of a rigid rotor and harmonic oscillator, with Grimme's free-rotor entropy for soft modes, at 1 mol/L. Each state is the lowest arrangement that was found for it, with no symmetry number or entropy of conformers, so values are for one bond. Changes of conformer and of hydrogen bonds, the moves of protons away from an intermediate's centre or within the reactants' and products' complexes, and a metal's uptake of water are all taken to be fast.", "barriers_and_rates": "The barrier is the largest rise in free energy along the path, from the separate reactants, their complex, or any intermediate that is reached before that rise's top. B3LYP-D4, with estimated thermal terms, judges which minima off the path are so reached. But where such a minimum seemed deep enough to raise the barrier, and its way in lay within about 30 kJ/mol of that top, ωB97M-V at 25 °C settles it for all methods. Every method's barrier is along the path that is lowest by ωB97M-V, which needn't be its own lowest. Rates are Eyring's, with no tunnelling or recrossing. The continuum is that of pure water at 25 °C at every temperature, which is a rough stand-in for a hot or concentrated bath, and its own entropy is counted in the energy. Bringing molecules together costs a gas's entropy here, so a barrier from the separate reactants probably grows too fast with temperature, by roughly 15 kJ/mol in 100 K, and these rates give no reliable activation energy."}, "known_errors": "These calculations missed their check against measurements, in every method. On 31 measured rates of molecules in water, ωB97M-V's barriers are 13 kJ/mol (17%) off on average, which is over a hundredfold in rate. It orders 49 of 53 clearly different pairs of molecules' rates rightly, but its differences are about as far off as the measured ones are large. Against 19 etch rates of Si, Ge and their compounds, each taken as one site's barrier, it's 27 kJ/mol (30%) off, and orders only 16 of 21 clear pairs rightly, so it doesn't predict selectivities. Its 22 activation energies are 30 kJ/mol (51%) too low on average. No molecule tested an oxidation, fluoride's attack on Si, or any bond of Si or Ge but Si–O, and nothing tested HfO₂, ZrO₂, a low-k film or any III–V compound but AlN. For Si–O bonds, ωB97M-V's barriers are 13 kJ/mol (19%) too high on average for four methylsiloxanes with H₃O⁺ and OH⁻, but 30 (30%) too low against six etch rates of silica. In our own tests, three new searches in place of the one, with an earlier and less thorough way of following them up, moved 102 barriers by 4 kJ/mol (6%) on average, 13 of them by over 10, and by at most 26. Converging and vibrating the structures again in a triple-zeta basis on every atom moved 21 smaller cases' barriers by 1.2 kJ/mol (1.4%) on average, and by at most 4. The forces leave out the grid's response. Adding it, on a finer grid, moved 34 structures' free energies by 0.3 kJ/mol on average (0.4% of a typical barrier), and by at most 3.", "separate_reactants": {"about": "The zero of every level is the cluster alone at 1 mol/L, and the etchant together with its waters at 1 mol/L, each in the continuum. That leaves out the coming together of H₃PO₄ and H₃O⁺ from a dilute bath, whose free energy is +10 kJ/mol by ωB97M-V at 1 mol/L, from three waters round each. The etchant's waters are arranged as in a further search, for forms with fewer hydrogen bonds, whose softer vibrations lower the free energy. ", "cluster": {"centre": "Si2", "centre's_charge": 1.79, "centre's_neighbours": [{"atoms": "Si2–O5", "group": "O(Si), which leaves", "length_ang": 1.659, "bond_order": 0.67, "charge": -1.03, "hydrogen_bonds_accepted": 0}, {"atoms": "Si2–N1", "group": "NH₂", "length_ang": 1.719, "bond_order": 0.79, "charge": -1.06, "hydrogen_bonds_accepted": 0, "angle_from_the_leaving_atom": 104}, {"atoms": "Si2–N3", "group": "NH₂", "length_ang": 1.704, "bond_order": 0.83, "charge": -1.06, "hydrogen_bonds_accepted": 0, "angle_from_the_leaving_atom": 118}, {"atoms": "Si2–N4", "group": "NH₂", "length_ang": 1.715, "bond_order": 0.81, "charge": -1.06, "hydrogen_bonds_accepted": 0, "angle_from_the_leaving_atom": 103}], "highest_filled_eV": -9.337, "lowest_empty_eV": 0.83}, "etchant_with_its_waters": {"molecules": "H₄PO₄⁺ + 4 H₂O", "highest_filled_eV": -12.009, "imaginary_modes_counted_as_real_per_cm": ["22i"]}}, "mechanism": "associative: the centre takes a new group, and the bond breaks afterwards", "lowest_path_found": [{"point": "the reactants' complex", "molecules": "Si₂H₁₀N₃O⁺ + H₃PO₄ + 4 H₂O", "free_energy_at_25_C_kJ_per_mol": {"ωB97M-V": -18.6, "PBE0-D3(BJ)": -31.4, "r²SCAN-D4": -28.6, "LC-ωPBE-D3(BJ)": -20.4, "ωB97M-V in C-PCM": -12.7}, "energy_without_thermal_terms_by_ωB97M-V_kJ_per_mol": -113.9, "centre": "Si2", "centre's_charge": 1.86, "centre's_neighbours": [{"atoms": "Si2–O5", "group": "O(Si), which leaves", "length_ang": 1.606, "bond_order": 0.79, "charge": -1.0, "hydrogen_bonds_accepted": 0}, {"atoms": "Si2–N1", "group": "NH₂", "length_ang": 1.716, "bond_order": 0.81, "charge": -1.01, "hydrogen_bonds_accepted": 1, "angle_from_the_leaving_atom": 118}, {"atoms": "Si2–N3", "group": "NH₃", "length_ang": 1.831, "bond_order": 0.55, "charge": -0.79, "hydrogen_bonds_accepted": 0, "angle_from_the_leaving_atom": 104}, {"atoms": "Si2–N4", "group": "NH₂", "length_ang": 1.691, "bond_order": 0.86, "charge": -1.03, "hydrogen_bonds_accepted": 1, "angle_from_the_leaving_atom": 111}], "imaginary_modes_counted_as_real_per_cm": ["6i"]}, {"point": "saddle 1", "what": "Between the two ends of its descents, Si2–O9 forms.", "unstable_mode_per_cm": "48i", "that_mode_mostly_changes": ["Si2–O9"], "free_energy_at_25_C_kJ_per_mol": {"ωB97M-V": 1.1, "PBE0-D3(BJ)": -9.0, "r²SCAN-D4": -6.0, "LC-ωPBE-D3(BJ)": -2.0, "ωB97M-V in C-PCM": 7.5}, "energy_without_thermal_terms_by_ωB97M-V_kJ_per_mol": -98.4, "centre": "Si2", "centre's_charge": 1.89, "centre's_neighbours": [{"atoms": "Si2–O5", "group": "O(Si), which leaves", "length_ang": 1.592, "bond_order": 0.82, "charge": -0.99, "hydrogen_bonds_accepted": 0}, {"atoms": "Si2–N1", "group": "NH₃", "length_ang": 1.799, "bond_order": 0.62, "charge": -0.81, "hydrogen_bonds_accepted": 0, "angle_from_the_leaving_atom": 107}, {"atoms": "Si2–N3", "group": "NH₃", "length_ang": 1.81, "bond_order": 0.59, "charge": -0.8, "hydrogen_bonds_accepted": 0, "angle_from_the_leaving_atom": 106}, {"atoms": "Si2–N4", "group": "NH₂", "length_ang": 1.683, "bond_order": 0.88, "charge": -1.02, "hydrogen_bonds_accepted": 1, "angle_from_the_leaving_atom": 113}, {"atoms": "Si2–O9", "group": "O(P)", "length_ang": 2.926, "bond_order": 0.05, "charge": -1.1, "hydrogen_bonds_accepted": 1, "angle_from_the_leaving_atom": 171}]}, {"point": "intermediate 1", "what": "an adduct", "molecules": "Si₂H₁₃PN₃O₅⁺ + 4 H₂O", "free_energy_at_25_C_kJ_per_mol": {"ωB97M-V": -93.6, "PBE0-D3(BJ)": -101.5, "r²SCAN-D4": -100.0, "LC-ωPBE-D3(BJ)": -102.2, "ωB97M-V in C-PCM": -87.8}, "energy_without_thermal_terms_by_ωB97M-V_kJ_per_mol": -201.1, "centre": "Si2", "centre's_charge": 1.81, "centre's_neighbours": [{"atoms": "Si2–O5", "group": "O(Si), which leaves", "length_ang": 1.637, "bond_order": 0.71, "charge": -1.01, "hydrogen_bonds_accepted": 0}, {"atoms": "Si2–N1", "group": "NH₂", "length_ang": 1.717, "bond_order": 0.82, "charge": -1.01, "hydrogen_bonds_accepted": 1, "angle_from_the_leaving_atom": 126}, {"atoms": "Si2–N3", "group": "NH₃", "length_ang": 1.959, "bond_order": 0.45, "charge": -0.76, "hydrogen_bonds_accepted": 0, "angle_from_the_leaving_atom": 90}, {"atoms": "Si2–N4", "group": "NH₃", "length_ang": 1.938, "bond_order": 0.47, "charge": -0.76, "hydrogen_bonds_accepted": 0, "angle_from_the_leaving_atom": 91}, {"atoms": "Si2–O11", "group": "O(P)", "length_ang": 1.678, "bond_order": 0.62, "charge": -0.98, "hydrogen_bonds_accepted": 0, "angle_from_the_leaving_atom": 118}]}, {"point": "saddle 2", "what": "Between the two ends of its descents, H21 moves from O13 to N4 and H31 moves from O10 to O13.", "unstable_mode_per_cm": "424i", "that_mode_mostly_changes": ["N4–H21", "O13–H21"], "free_energy_at_25_C_kJ_per_mol": {"ωB97M-V": -66.0, "PBE0-D3(BJ)": -80.0, "r²SCAN-D4": -82.8, "LC-ωPBE-D3(BJ)": -78.4, "ωB97M-V in C-PCM": -54.7}, "energy_without_thermal_terms_by_ωB97M-V_kJ_per_mol": -173.0, "centre": "Si2", "centre's_charge": 1.82, "centre's_neighbours": [{"atoms": "Si2–O5", "group": "O(Si), which leaves", "length_ang": 1.627, "bond_order": 0.73, "charge": -1.01, "hydrogen_bonds_accepted": 0}, {"atoms": "Si2–N1", "group": "NH₃", "length_ang": 1.968, "bond_order": 0.46, "charge": -0.76, "hydrogen_bonds_accepted": 0, "angle_from_the_leaving_atom": 89}, {"atoms": "Si2–N3", "group": "NH₃", "length_ang": 1.92, "bond_order": 0.48, "charge": -0.77, "hydrogen_bonds_accepted": 0, "angle_from_the_leaving_atom": 90}, {"atoms": "Si2–N4", "group": "NH₂", "length_ang": 1.769, "bond_order": 0.7, "charge": -0.94, "hydrogen_bonds_accepted": 1, "angle_from_the_leaving_atom": 123}, {"atoms": "Si2–O9", "group": "O(P)", "length_ang": 1.657, "bond_order": 0.68, "charge": -0.98, "hydrogen_bonds_accepted": 0, "angle_from_the_leaving_atom": 123}], "other_changing_bonds": [{"atoms": "N4–H21", "length_ang": 1.429, "bond_order": 0.32}, {"atoms": "O10–H31", "length_ang": 1.476, "bond_order": 0.22}, {"atoms": "O13–H21", "length_ang": 1.127, "bond_order": 0.52}, {"atoms": "O13–H31", "length_ang": 1.047, "bond_order": 0.61}]}, {"point": "intermediate 2", "what": "an adduct", "molecules": "Si₂H₁₃PN₃O₅⁺ + 4 H₂O", "free_energy_at_25_C_kJ_per_mol": {"ωB97M-V": -77.3, "PBE0-D3(BJ)": -86.6, "r²SCAN-D4": -86.1, "LC-ωPBE-D3(BJ)": -86.7, "ωB97M-V in C-PCM": -68.4}, "energy_without_thermal_terms_by_ωB97M-V_kJ_per_mol": -195.4, "centre": "Si2", "centre's_charge": 1.84, "centre's_neighbours": [{"atoms": "Si2–O5", "group": "O(Si), which leaves", "length_ang": 1.613, "bond_order": 0.76, "charge": -1.0, "hydrogen_bonds_accepted": 0}, {"atoms": "Si2–N1", "group": "NH₃", "length_ang": 1.924, "bond_order": 0.49, "charge": -0.77, "hydrogen_bonds_accepted": 0, "angle_from_the_leaving_atom": 92}, {"atoms": "Si2–N3", "group": "NH₃", "length_ang": 1.843, "bond_order": 0.58, "charge": -0.8, "hydrogen_bonds_accepted": 0, "angle_from_the_leaving_atom": 118}, {"atoms": "Si2–N4", "group": "NH₃", "length_ang": 1.927, "bond_order": 0.49, "charge": -0.77, "hydrogen_bonds_accepted": 0, "angle_from_the_leaving_atom": 91}, {"atoms": "Si2–O9", "group": "O(P)", "length_ang": 1.641, "bond_order": 0.71, "charge": -0.98, "hydrogen_bonds_accepted": 0, "angle_from_the_leaving_atom": 127}]}, {"point": "saddle 3", "what": "Between the two ends of its descents, Si2–O13 forms and H25 moves from O13 to O7.", "unstable_mode_per_cm": "89i", "that_mode_mostly_changes": ["Si2–O13"], "free_energy_at_25_C_kJ_per_mol": {"ωB97M-V": -66.0, "PBE0-D3(BJ)": -69.2, "r²SCAN-D4": -69.3, "LC-ωPBE-D3(BJ)": -74.3, "ωB97M-V in C-PCM": -50.9}, "energy_without_thermal_terms_by_ωB97M-V_kJ_per_mol": -176.7, "centre": "Si2", "centre's_charge": 1.83, "centre's_neighbours": [{"atoms": "Si2–O5", "group": "O(Si), which leaves", "length_ang": 1.621, "bond_order": 0.73, "charge": -1.01, "hydrogen_bonds_accepted": 0}, {"atoms": "Si2–N1", "group": "NH₃", "length_ang": 1.877, "bond_order": 0.55, "charge": -0.77, "hydrogen_bonds_accepted": 0, "angle_from_the_leaving_atom": 104}, {"atoms": "Si2–N3", "group": "NH₃", "length_ang": 1.92, "bond_order": 0.5, "charge": -0.77, "hydrogen_bonds_accepted": 0, "angle_from_the_leaving_atom": 97}, {"atoms": "Si2–N4", "group": "NH₃", "length_ang": 1.913, "bond_order": 0.5, "charge": -0.76, "hydrogen_bonds_accepted": 0, "angle_from_the_leaving_atom": 95}, {"atoms": "Si2–O11", "group": "O(P)", "length_ang": 1.649, "bond_order": 0.71, "charge": -0.98, "hydrogen_bonds_accepted": 0, "angle_from_the_leaving_atom": 114}, {"atoms": "Si2–O13", "group": "OH₂", "length_ang": 2.91, "bond_order": 0.06, "charge": -0.81, "hydrogen_bonds_accepted": 0, "angle_from_the_leaving_atom": 172}]}, {"point": "intermediate 3", "what": "an adduct", "molecules": "Si₂H₁₅PN₃O₆⁺ + 3 H₂O", "free_energy_at_25_C_kJ_per_mol": {"ωB97M-V": -134.3, "PBE0-D3(BJ)": -133.6, "r²SCAN-D4": -137.2, "LC-ωPBE-D3(BJ)": -141.7, "ωB97M-V in C-PCM": -128.5}, "energy_without_thermal_terms_by_ωB97M-V_kJ_per_mol": -256.2, "centre": "Si2", "centre's_charge": 1.76, "centre's_neighbours": [{"atoms": "Si2–O5", "group": "O(Si), which leaves", "length_ang": 1.714, "bond_order": 0.59, "charge": -1.04, "hydrogen_bonds_accepted": 0}, {"atoms": "Si2–N1", "group": "NH₃", "length_ang": 1.956, "bond_order": 0.47, "charge": -0.75, "hydrogen_bonds_accepted": 0, "angle_from_the_leaving_atom": 87}, {"atoms": "Si2–N3", "group": "NH₃", "length_ang": 1.946, "bond_order": 0.47, "charge": -0.74, "hydrogen_bonds_accepted": 0, "angle_from_the_leaving_atom": 90}, {"atoms": "Si2–N4", "group": "NH₃", "length_ang": 1.947, "bond_order": 0.47, "charge": -0.75, "hydrogen_bonds_accepted": 0, "angle_from_the_leaving_atom": 92}, {"atoms": "Si2–O9", "group": "O(P)", "length_ang": 1.781, "bond_order": 0.51, "charge": -0.98, "hydrogen_bonds_accepted": 0, "angle_from_the_leaving_atom": 171}, {"atoms": "Si2–O13", "group": "OH", "length_ang": 1.724, "bond_order": 0.62, "charge": -0.89, "hydrogen_bonds_accepted": 1, "angle_from_the_leaving_atom": 95}]}, {"point": "saddle 4", "what": "Between the two ends of its descents, Si2–O5 breaks and H28 moves from O11 to O5.", "unstable_mode_per_cm": "102i", "that_mode_mostly_changes": ["Si2–O5"], "free_energy_at_25_C_kJ_per_mol": {"ωB97M-V": -57.6, "PBE0-D3(BJ)": -62.1, "r²SCAN-D4": -65.6, "LC-ωPBE-D3(BJ)": -65.8, "ωB97M-V in C-PCM": -43.9}, "energy_without_thermal_terms_by_ωB97M-V_kJ_per_mol": -179.7, "centre": "Si2", "centre's_charge": 1.8, "centre's_neighbours": [{"atoms": "Si2–O5", "group": "OH(Si), which leaves", "length_ang": 2.528, "bond_order": 0.14, "charge": -0.88, "hydrogen_bonds_accepted": 1}, {"atoms": "Si2–N1", "group": "NH₃", "length_ang": 1.939, "bond_order": 0.5, "charge": -0.76, "hydrogen_bonds_accepted": 0, "angle_from_the_leaving_atom": 85}, {"atoms": "Si2–N3", "group": "NH₃", "length_ang": 1.86, "bond_order": 0.55, "charge": -0.79, "hydrogen_bonds_accepted": 0, "angle_from_the_leaving_atom": 174}, {"atoms": "Si2–N4", "group": "NH₃", "length_ang": 1.898, "bond_order": 0.52, "charge": -0.76, "hydrogen_bonds_accepted": 0, "angle_from_the_leaving_atom": 89}, {"atoms": "Si2–O9", "group": "O(P)", "length_ang": 1.672, "bond_order": 0.66, "charge": -0.99, "hydrogen_bonds_accepted": 0, "angle_from_the_leaving_atom": 77}, {"atoms": "Si2–O13", "group": "OH", "length_ang": 1.664, "bond_order": 0.73, "charge": -0.89, "hydrogen_bonds_accepted": 0, "angle_from_the_leaving_atom": 81}], "other_changing_bonds": [{"atoms": "O11–H28", "length_ang": 1.564, "bond_order": 0.16}]}, {"point": "the products' complex", "molecules": "SiH₁₁PN₃O₅⁺ + SiH₄O + 3 H₂O", "free_energy_at_25_C_kJ_per_mol": {"ωB97M-V": -76.5, "PBE0-D3(BJ)": -86.8, "r²SCAN-D4": -87.2, "LC-ωPBE-D3(BJ)": -86.5, "ωB97M-V in C-PCM": -63.1}, "energy_without_thermal_terms_by_ωB97M-V_kJ_per_mol": -196.2, "centre": "Si2", "centre's_charge": 1.84, "centre's_neighbours": [{"atoms": "Si2–O5", "group": "OH(Si), which leaves", "length_ang": 4.039, "bond_order": 0, "charge": -0.91, "hydrogen_bonds_accepted": 1}, {"atoms": "Si2–N1", "group": "NH₃", "length_ang": 1.947, "bond_order": 0.48, "charge": -0.77, "hydrogen_bonds_accepted": 0}, {"atoms": "Si2–N3", "group": "NH₃", "length_ang": 1.85, "bond_order": 0.56, "charge": -0.8, "hydrogen_bonds_accepted": 0}, {"atoms": "Si2–N4", "group": "NH₃", "length_ang": 1.904, "bond_order": 0.5, "charge": -0.77, "hydrogen_bonds_accepted": 0}, {"atoms": "Si2–O9", "group": "O(P)", "length_ang": 1.634, "bond_order": 0.71, "charge": -0.98, "hydrogen_bonds_accepted": 0}, {"atoms": "Si2–O13", "group": "OH", "length_ang": 1.637, "bond_order": 0.79, "charge": -0.88, "hydrogen_bonds_accepted": 0}]}], "another_path": {"mechanism": "associative: the centre takes a new group, and the bond breaks afterwards", "points": ["the reactants' complex", "saddle 1", "intermediate 1", "saddle 2", "intermediate 2", "saddle 3", "intermediate 3", {"point": "saddle 5", "what": "Between the two ends of its descents, H25 moves from O7 to O14 and H28 moves from O14 to O5.", "unstable_mode_per_cm": "592i", "that_mode_mostly_changes": ["O14–H28", "O5–H28"], "free_energy_at_25_C_kJ_per_mol": {"ωB97M-V": -97.3, "PBE0-D3(BJ)": -103.2, "r²SCAN-D4": -107.6, "LC-ωPBE-D3(BJ)": -111.1, "ωB97M-V in C-PCM": -82.2}, "energy_without_thermal_terms_by_ωB97M-V_kJ_per_mol": -210.8, "centre": "Si2", "centre's_charge": 1.77, "centre's_neighbours": [{"atoms": "Si2–O5", "group": "OH(Si), which leaves", "length_ang": 1.82, "bond_order": 0.47, "charge": -0.89, "hydrogen_bonds_accepted": 0}, {"atoms": "Si2–N1", "group": "NH₃", "length_ang": 1.942, "bond_order": 0.48, "charge": -0.76, "hydrogen_bonds_accepted": 0, "angle_from_the_leaving_atom": 178}, {"atoms": "Si2–N3", "group": "NH₃", "length_ang": 1.923, "bond_order": 0.49, "charge": -0.76, "hydrogen_bonds_accepted": 0, "angle_from_the_leaving_atom": 91}, {"atoms": "Si2–N4", "group": "NH₃", "length_ang": 1.943, "bond_order": 0.48, "charge": -0.75, "hydrogen_bonds_accepted": 0, "angle_from_the_leaving_atom": 90}, {"atoms": "Si2–O9", "group": "O(P)", "length_ang": 1.708, "bond_order": 0.57, "charge": -1.0, "hydrogen_bonds_accepted": 0, "angle_from_the_leaving_atom": 89}, {"atoms": "Si2–O13", "group": "OH", "length_ang": 1.714, "bond_order": 0.62, "charge": -0.92, "hydrogen_bonds_accepted": 0, "angle_from_the_leaving_atom": 89}], "other_changing_bonds": [{"atoms": "O5–H28", "length_ang": 1.186, "bond_order": 0.43}, {"atoms": "O7–H25", "length_ang": 1.527, "bond_order": 0.19}, {"atoms": "O14–H25", "length_ang": 1.033, "bond_order": 0.64}, {"atoms": "O14–H28", "length_ang": 1.238, "bond_order": 0.39}]}, {"point": "intermediate 4", "what": "an adduct", "molecules": "Si₂H₁₅PN₃O₆⁺ + 3 H₂O", "free_energy_at_25_C_kJ_per_mol": {"ωB97M-V": -104.7, "PBE0-D3(BJ)": -112.3, "r²SCAN-D4": -115.6, "LC-ωPBE-D3(BJ)": -118.7, "ωB97M-V in C-PCM": -93.7}, "energy_without_thermal_terms_by_ωB97M-V_kJ_per_mol": -220.7, "centre": "Si2", "centre's_charge": 1.77, "centre's_neighbours": [{"atoms": "Si2–O5", "group": "OH(Si), which leaves", "length_ang": 1.834, "bond_order": 0.46, "charge": -0.86, "hydrogen_bonds_accepted": 0}, {"atoms": "Si2–N1", "group": "NH₃", "length_ang": 1.941, "bond_order": 0.48, "charge": -0.76, "hydrogen_bonds_accepted": 0, "angle_from_the_leaving_atom": 179}, {"atoms": "Si2–N3", "group": "NH₃", "length_ang": 1.928, "bond_order": 0.48, "charge": -0.75, "hydrogen_bonds_accepted": 0, "angle_from_the_leaving_atom": 90}, {"atoms": "Si2–N4", "group": "NH₃", "length_ang": 1.927, "bond_order": 0.5, "charge": -0.76, "hydrogen_bonds_accepted": 0, "angle_from_the_leaving_atom": 91}, {"atoms": "Si2–O9", "group": "O(P)", "length_ang": 1.72, "bond_order": 0.58, "charge": -1.0, "hydrogen_bonds_accepted": 0, "angle_from_the_leaving_atom": 89}, {"atoms": "Si2–O13", "group": "OH", "length_ang": 1.714, "bond_order": 0.62, "charge": -0.92, "hydrogen_bonds_accepted": 0, "angle_from_the_leaving_atom": 88}], "imaginary_modes_counted_as_real_per_cm": ["132i"]}, {"point": "saddle 6", "what": "Between the two ends of its descents, Si2–O5 breaks.", "unstable_mode_per_cm": "71i", "that_mode_mostly_changes": ["Si2–O5"], "free_energy_at_25_C_kJ_per_mol": {"ωB97M-V": -57.2, "PBE0-D3(BJ)": -61.4, "r²SCAN-D4": -63.9, "LC-ωPBE-D3(BJ)": -63.3, "ωB97M-V in C-PCM": -49.2}, "energy_without_thermal_terms_by_ωB97M-V_kJ_per_mol": -178.5, "centre": "Si2", "centre's_charge": 1.82, "centre's_neighbours": [{"atoms": "Si2–O5", "group": "OH(Si), which leaves", "length_ang": 2.778, "bond_order": 0.07, "charge": -0.91, "hydrogen_bonds_accepted": 0}, {"atoms": "Si2–N1", "group": "NH₃", "length_ang": 1.854, "bond_order": 0.55, "charge": -0.79, "hydrogen_bonds_accepted": 0, "angle_from_the_leaving_atom": 169}, {"atoms": "Si2–N3", "group": "NH₃", "length_ang": 1.917, "bond_order": 0.5, "charge": -0.76, "hydrogen_bonds_accepted": 0, "angle_from_the_leaving_atom": 99}, {"atoms": "Si2–N4", "group": "NH₃", "length_ang": 1.904, "bond_order": 0.52, "charge": -0.77, "hydrogen_bonds_accepted": 0, "angle_from_the_leaving_atom": 75}, {"atoms": "Si2–O9", "group": "O(P)", "length_ang": 1.659, "bond_order": 0.67, "charge": -0.99, "hydrogen_bonds_accepted": 0, "angle_from_the_leaving_atom": 75}, {"atoms": "Si2–O13", "group": "OH", "length_ang": 1.655, "bond_order": 0.76, "charge": -0.88, "hydrogen_bonds_accepted": 0, "angle_from_the_leaving_atom": 75}]}, "the products' complex"]}, "net_reaction": {"about": "That bond's reaction with the neutral reagent, between separate molecules in the continuum with no explicit water, each at 1 mol/L but for water, which is pure. The form of N[Si](N)(N)OP(=O)(O)O that is used has NH₃(Si) and O(P) in place of the named form's NH₂(Si) and OH(P), since none was found that is clearly lower by ωB97M-V. Against eight measured equilibria, ωB97M-V's net reactions are 28 kJ/mol (109%) too favourable for the four in which HF replaces a borate's OH, and 6 (47%) off on average for the rest.", "smiles": "N[Si](N)(N)O[SiH3] + O=P(O)(O)O >> N[Si](N)(N)OP(=O)(O)O + O[SiH3]", "free_energy_at_25_C_kJ_per_mol": {"ωB97M-V": -27.8, "PBE0-D3(BJ)": -32.3, "r²SCAN-D4": -31.1, "LC-ωPBE-D3(BJ)": -33.9, "CCSD(T)": -26.2, "ωB97M-V in C-PCM": -14.1}, "energy_without_thermal_terms_by_ωB97M-V_kJ_per_mol": -39.9}, "starts_in_the_search": 9042, "doubts": ["Some of these results are doubtful; see the notes after them."], "series": ["Si–OSiH₃, with OH or NH₂ on the centre, in which what changes is the number of NH₂ groups on the centre", "Si(NH₂)₃ bound to SiH₃ through a bridge, in which what changes is the bridge", "Si(NH₂)₃–OSiH₃ with each etchant"], "structures_ang": {"the separate cluster": ["N 0.515 0.556 1.552", "Si 0.456 -0.465 0.170", "N 1.905 -0.155 -0.669", "N 0.337 -2.172 0.287", "O -0.969 -0.055 -0.574", "Si -1.861 1.277 -0.934", "H 1.341 0.540 2.148", "H -0.322 0.682 2.118", "H 2.292 0.783 -0.733", "H 2.198 -0.735 -1.451", "H 1.093 -2.695 0.724", "H -0.562 -2.594 0.513", "H -2.486 1.834 0.292", "H -1.013 2.325 -1.558", "H -2.925 0.875 -1.884"], "the reactants' complex": ["N -1.460 0.871 2.215", "Si -1.750 1.155 0.547", "N -2.099 -0.539 -0.055", "N -0.386 1.726 -0.272", "O -3.060 1.984 0.129", "Si -4.458 2.839 0.354", "O 0.586 -0.887 2.814", "P 1.444 -1.205 1.540", "O 2.558 -2.150 1.812", "O 0.394 -1.768 0.508", "O 1.915 0.207 1.038", "O 3.268 0.251 -1.125", "O 1.227 -2.418 -1.785", "O 3.793 -2.457 -0.728", "O 0.840 0.227 -2.491", "H -2.224 0.437 2.740", "H -1.136 1.686 2.743", "H -2.898 -0.985 0.418", "H -1.267 -1.145 0.107", "H 0.527 1.587 0.167", "H -0.444 2.634 -0.732", "H -4.768 2.894 1.802", "H -5.544 2.151 -0.379", "H -4.261 4.204 -0.181", "H 0.748 -2.072 -0.426", "H -2.304 -0.563 -1.063", "H 0.292 0.701 -1.822", "H 3.526 -2.493 0.217", "H 4.571 -3.028 -0.820", "H 2.522 0.273 -1.767", "H 1.120 -1.536 -2.210", "H 3.602 -0.674 -1.145", "H 2.191 -2.517 -1.614", "H -0.175 -0.244 2.631", "H 2.490 0.230 0.178", "H 0.621 0.626 -3.346"], "saddle 1": ["N 0.030 1.052 -0.803", "Si -0.203 1.034 0.981", "N -1.422 -0.272 1.272", "N 1.231 0.783 1.824", "O -0.915 2.406 1.362", "Si -1.260 3.954 1.840", "O 2.019 -2.136 -1.800", "P 0.591 -2.164 -1.095", "O 0.697 -1.672 0.326", "O 0.276 -3.715 -1.177", "O -0.414 -1.373 -1.921", "O -2.878 -1.386 -0.860", "O 2.681 0.469 -1.715", "O 3.778 1.443 0.555", "O -2.250 -4.087 -0.467", "H -0.426 1.864 -1.241", "H -0.324 0.177 -1.296", "H -1.911 -0.166 2.171", "H -0.887 -1.163 1.271", "H 1.595 -0.171 1.850", "H -2.038 -1.348 -1.391", "H -2.625 3.958 2.408", "H -0.268 4.368 2.857", "H -1.186 4.833 0.652", "H 2.916 1.373 1.023", "H 1.335 1.245 2.729", "H 3.217 0.824 -0.958", "H 3.969 2.393 0.516", "H -0.678 -3.924 -0.922", "H -2.638 -3.191 -0.604", "H 3.036 0.883 -2.516", "H 2.389 -1.207 -1.805", "H -2.147 -0.409 0.527", "H 1.038 1.069 -1.091", "H -3.585 -1.071 -1.442", "H -2.744 -4.674 -1.060"], "intermediate 1": ["N -0.477 -1.028 -2.139", "Si 0.110 0.401 -1.389", "N 1.913 0.010 -2.047", "N -1.643 0.774 -0.651", "O 0.176 1.887 -2.073", "Si 0.545 3.486 -2.081", "O 0.308 1.726 2.157", "P 1.435 1.072 1.279", "O 2.349 2.103 0.744", "O 2.176 -0.009 2.136", "O 0.694 0.237 0.175", "O -2.332 -1.427 1.170", "O -1.406 0.113 3.192", "O -0.324 -2.905 0.035", "O 1.080 -2.319 2.318", "H -1.476 -1.148 -2.299", "H -0.298 -2.342 -0.779", "H 1.984 0.051 -3.070", "H 2.593 0.686 -1.684", "H -2.347 0.955 -1.374", "H -1.621 1.609 -0.058", "H 0.053 4.126 -0.838", "H -0.120 4.098 -3.255", "H 2.011 3.671 -2.191", "H -0.367 1.075 2.571", "H -2.000 0.006 -0.055", "H 0.601 -2.538 1.480", "H -0.409 -3.822 -0.268", "H -1.698 -2.097 0.817", "H -3.184 -1.878 1.259", "H -0.985 -0.453 3.858", "H 1.716 -0.924 2.218", "H 2.251 -0.916 -1.762", "H 0.046 -1.466 -2.896", "H -1.748 -0.506 2.495", "H 0.396 -2.309 3.005"], "saddle 2": ["N -0.573 -0.897 2.112", "Si -0.737 0.498 0.732", "N -0.893 1.816 -0.654", "N -0.746 1.709 2.022", "O -2.084 -0.232 0.182", "Si -3.123 -1.364 -0.389", "O 3.104 -0.292 -0.630", "P 2.125 -0.632 0.451", "O 0.775 0.166 0.142", "O 2.538 -0.347 1.877", "O 1.679 -2.156 0.389", "O -0.303 -0.072 -2.811", "O 1.630 1.740 2.955", "O 0.130 -2.542 -1.686", "O 2.277 0.711 -2.984", "H -0.440 -1.824 1.695", "H 0.217 -0.765 2.753", "H -0.798 1.318 -1.558", "H -1.799 2.296 -0.662", "H -1.016 2.658 1.751", "H 0.581 1.789 2.546", "H -3.080 -1.380 -1.868", "H -2.753 -2.700 0.139", "H -4.486 -1.009 0.069", "H 2.604 0.375 -2.108", "H -1.303 1.467 2.847", "H 0.481 -3.121 -2.379", "H 1.133 -2.367 -0.438", "H -0.041 -1.672 -2.131", "H -0.718 -0.089 -3.686", "H 2.075 0.895 2.526", "H 2.381 1.673 -2.944", "H -0.165 2.538 -0.633", "H -1.416 -0.960 2.692", "H 2.119 2.521 2.641", "H 0.627 0.249 -2.960"], "intermediate 2": ["N 0.044 -1.092 1.903", "Si 0.289 0.373 0.680", "N 1.826 0.856 1.575", "N 0.613 1.819 -0.551", "O -1.101 1.052 1.137", "Si -2.528 1.506 1.814", "O 1.102 -1.025 -2.942", "P -0.025 -1.180 -1.969", "O 0.506 -0.729 -0.515", "O -0.651 -2.534 -1.802", "O -1.126 -0.077 -2.311", "O -3.338 -0.419 -0.923", "O 2.830 0.901 -2.246", "O 3.991 0.125 0.067", "O -2.100 -2.434 0.483", "H -0.143 -0.813 2.873", "H 0.836 -1.744 1.928", "H 1.925 1.873 1.692", "H 2.689 0.543 1.027", "H 0.635 2.745 -0.112", "H -2.005 -0.201 -1.831", "H -2.228 2.343 2.999", "H -3.301 2.293 0.829", "H -3.292 0.309 2.232", "H 1.479 1.708 -1.110", "H -0.154 1.844 -1.233", "H 3.661 0.358 -0.839", "H 4.141 -0.832 0.049", "H -2.543 -3.257 0.738", "H -4.081 -0.759 -1.445", "H 3.301 1.270 -3.007", "H 2.236 0.183 -2.599", "H 1.923 0.455 2.516", "H -0.772 -1.648 1.578", "H -3.058 -1.171 -0.347", "H -1.581 -2.639 -0.340"], "saddle 3": ["N 0.431 0.754 -2.476", "Si 0.088 0.153 -0.731", "N 1.996 0.181 -0.508", "N -1.727 -0.134 -1.263", "O -0.224 1.506 0.104", "Si -0.025 2.497 1.403", "O -0.776 -3.474 -0.510", "P -0.692 -2.536 0.657", "O -0.025 -2.998 1.917", "O -2.169 -2.002 0.952", "O 0.102 -1.222 0.180", "O 0.320 -0.945 3.656", "O 0.421 -2.108 -2.534", "O 2.356 2.771 -1.846", "O -2.305 -0.491 3.096", "H 1.092 1.560 -2.452", "H 0.861 0.011 -3.040", "H 2.426 1.074 -0.797", "H 2.465 -0.567 -1.033", "H -2.279 -0.514 -0.480", "H -1.817 -0.818 -2.025", "H 0.013 3.894 0.914", "H 1.244 2.165 2.093", "H -1.165 2.316 2.330", "H -0.013 -2.721 -1.889", "H -2.194 0.725 -1.575", "H 2.009 3.595 -1.468", "H 3.061 3.045 -2.453", "H 0.505 -1.281 4.546", "H 0.281 -1.748 3.074", "H -0.045 -2.254 -3.371", "H -1.362 -0.545 3.402", "H 2.240 0.024 0.476", "H -0.395 1.069 -2.998", "H -2.249 -1.422 1.777", "H -2.448 0.441 2.870"], "intermediate 3": ["N -0.952 -1.665 -1.328", "Si -0.426 -0.643 0.254", "N -1.710 0.702 -0.318", "N 0.897 -2.004 0.691", "O -1.660 -1.481 1.098", "Si -2.183 -1.430 2.647", "O 1.841 1.157 -2.788", "P 1.626 1.279 -1.233", "O 0.820 0.034 -0.824", "O 0.695 2.549 -1.087", "O 2.929 1.427 -0.525", "O -0.280 -0.044 -3.827", "O 0.021 0.350 1.590", "O 2.773 0.050 1.839", "O -0.005 3.043 1.365", "H -1.950 -1.896 -1.304", "H -0.468 -2.563 -1.421", "H -1.309 1.410 -0.943", "H -2.066 1.212 0.496", "H 1.345 -2.428 -0.127", "H 0.505 -2.771 1.245", "H -2.712 -0.090 3.014", "H -3.285 -2.417 2.778", "H -1.113 -1.798 3.611", "H 1.059 0.738 -3.262", "H 0.486 2.836 -0.133", "H 3.264 0.456 2.568", "H 1.664 -1.592 1.240", "H -0.990 0.574 -4.067", "H -0.106 -0.551 -4.636", "H 0.974 0.312 1.824", "H 0.687 3.412 1.935", "H -2.533 0.317 -0.790", "H -0.767 -1.151 -2.205", "H -0.045 2.074 1.586", "H 2.971 0.592 1.036"], "saddle 4": ["N -0.438 1.795 1.370", "Si -1.097 0.236 0.424", "N -2.492 1.236 -0.291", "N -1.580 -1.384 -0.438", "O 0.959 -0.915 1.341", "Si 1.112 -1.424 2.921", "O 1.773 0.706 -2.554", "P 1.433 1.173 -1.082", "O 0.031 0.453 -0.791", "O 1.222 2.660 -1.095", "O 2.423 0.622 -0.083", "O 0.937 -2.882 -0.631", "O -1.742 -0.400 1.820", "O 2.240 -1.854 -2.798", "O -1.328 3.442 -1.598", "H -0.113 2.537 0.734", "H -1.138 2.221 1.989", "H -2.129 2.074 -0.818", "H -3.081 0.717 -0.953", "H -1.800 -1.243 -1.431", "H -2.388 -1.845 -0.007", "H 0.670 -0.356 3.851", "H 2.531 -1.757 3.193", "H 0.262 -2.623 3.082", "H 1.980 -0.282 -2.647", "H -0.799 -2.064 -0.434", "H 1.818 -2.289 -2.015", "H 1.674 -0.352 0.883", "H 1.141 -2.306 0.136", "H 1.107 -3.789 -0.334", "H 3.185 -2.056 -2.724", "H -1.491 3.459 -2.554", "H -3.132 1.588 0.432", "H 0.367 1.575 1.968", "H -1.748 0.117 2.637", "H -0.368 3.208 -1.501"], "the products' complex": ["N -0.882 1.832 1.426", "Si -1.276 0.259 0.348", "N -2.529 1.283 -0.549", "N -1.666 -1.254 -0.741", "O 2.175 -1.547 1.418", "Si 1.749 -1.362 3.005", "O 1.622 0.832 -2.278", "P 1.504 1.159 -0.732", "O 0.224 0.290 -0.297", "O 1.182 2.618 -0.587", "O 2.672 0.613 0.040", "O 0.685 -2.862 -0.437", "O -1.751 -0.617 1.648", "O 1.617 -1.744 -2.761", "O -1.156 3.379 -1.722", "H -0.388 2.548 0.872", "H -1.695 2.282 1.863", "H -2.060 2.098 -1.048", "H -3.070 0.782 -1.263", "H -1.627 -1.051 -1.747", "H -2.578 -1.683 -0.554", "H 0.988 -0.101 3.200", "H 2.948 -1.328 3.881", "H 0.907 -2.523 3.372", "H 1.670 -0.158 -2.483", "H -0.936 -1.978 -0.577", "H 1.316 -2.203 -1.936", "H 2.408 -0.719 0.892", "H 1.230 -2.464 0.288", "H 0.748 -3.822 -0.325", "H 2.494 -2.109 -2.952", "H -1.109 3.317 -2.688", "H -3.224 1.702 0.085", "H -0.242 1.597 2.194", "H -1.713 -0.248 2.543", "H -0.239 3.182 -1.399"], "saddle 5": ["N -0.316 1.509 1.958", "Si -0.622 0.015 0.757", "N -2.180 0.908 0.068", "N 0.989 -0.822 1.449", "O -0.860 -1.373 -0.396", "Si -1.836 -2.717 -0.103", "O 1.478 0.931 -2.612", "P 1.490 1.469 -1.193", "O 0.278 0.812 -0.456", "O 1.461 2.958 -1.018", "O 2.796 0.919 -0.438", "O -0.938 3.621 0.067", "O -1.632 -0.784 1.888", "O 0.503 -1.415 -2.399", "O 3.144 -1.655 -1.136", "H -0.548 2.407 1.495", "H -0.878 1.449 2.812", "H -2.017 1.921 -0.042", "H -2.425 0.558 -0.863", "H 1.150 -1.738 1.017", "H 0.983 -0.981 2.463", "H -1.345 -3.501 1.048", "H -1.695 -3.522 -1.340", "H -3.248 -2.316 0.063", "H 0.864 -0.468 -2.597", "H 1.828 -0.266 1.243", "H 2.294 -1.853 -1.574", "H -0.221 -1.377 -1.395", "H -0.054 3.500 -0.367", "H -1.040 4.572 0.218", "H 0.021 -1.732 -3.180", "H 3.006 -0.028 -0.687", "H -3.008 0.787 0.659", "H 0.660 1.603 2.256", "H -1.244 -1.160 2.689", "H 3.164 -2.232 -0.356"], "intermediate 4": ["N -0.888 -1.756 -0.236", "Si -0.744 -0.011 0.601", "N -2.304 0.554 -0.380", "N 0.846 -0.578 1.532", "O -0.646 1.646 1.381", "Si -1.459 2.085 2.803", "O 1.326 0.269 -2.921", "P 1.605 0.631 -1.395", "O 0.180 0.589 -0.720", "O 2.114 2.049 -1.370", "O 2.487 -0.415 -0.749", "O 2.152 -3.028 -1.315", "O -1.777 -0.490 1.882", "O 0.652 3.407 0.294", "O 0.239 -2.151 -2.998", "H -1.827 -2.147 -0.108", "H -0.693 -1.757 -1.249", "H -2.307 1.571 -0.512", "H -2.355 0.155 -1.324", "H 0.749 -1.464 2.039", "H 1.146 0.114 2.224", "H -0.993 1.279 3.947", "H -2.921 2.012 2.618", "H -1.053 3.498 2.994", "H 0.914 -0.637 -3.046", "H 1.635 -0.686 0.863", "H 1.273 2.949 -0.365", "H -0.040 2.447 0.882", "H 2.340 -2.078 -1.091", "H 2.982 -3.377 -1.673", "H 1.220 3.854 0.942", "H 0.947 -2.651 -2.515", "H -3.179 0.313 0.095", "H -0.249 -2.454 0.160", "H -1.449 -1.117 2.540", "H 0.077 -2.624 -3.828"], "saddle 6": ["N -0.543 1.960 1.973", "Si -0.816 0.471 0.903", "N -2.284 1.324 0.012", "N 0.628 -0.513 1.659", "O -0.768 -1.925 -0.501", "Si -2.143 -2.824 -0.681", "O 1.589 0.471 -2.412", "P 1.517 1.207 -1.005", "O 0.067 0.790 -0.466", "O 1.522 2.682 -1.265", "O 2.547 0.664 -0.045", "O 3.345 -1.922 -0.172", "O -1.955 -0.479 1.637", "O -0.629 3.839 -0.112", "O 1.428 -2.155 -2.022", "H -0.545 2.825 1.379", "H -1.283 2.074 2.679", "H -2.019 2.255 -0.340", "H -2.581 0.776 -0.804", "H 0.586 -1.475 1.300", "H 0.634 -0.571 2.684", "H -2.473 -3.485 0.604", "H -1.939 -3.855 -1.730", "H -3.274 -1.946 -1.072", "H 1.541 -0.527 -2.356", "H 1.537 -0.128 1.340", "H 0.189 3.538 -0.590", "H -0.002 -2.057 -1.119", "H 3.142 -0.952 -0.116", "H 4.261 -1.978 -0.480", "H -0.571 4.803 -0.049", "H 2.198 -2.247 -1.396", "H -3.115 1.434 0.602", "H 0.347 1.960 2.488", "H -1.680 -1.220 2.195", "H 1.544 -2.814 -2.723"]}, "notes_on_the_results": {"doubts": ["For intermediate 4: a further imaginary mode of 132i cm⁻¹ remained, though it was pushed along that mode and relaxed again."]}, "run_times": ["search by a learned potential (OrbMol-v2) plus a model of solvation (36 atoms): 908 s on 32 vCPUs (AMD EPYC).", "convergence of saddles, with the descents to their ends, by B3LYP-D4 in C-PCM water, in PySCF, 6 runs (36 atoms): 686 to 1,867 s each on 16 vCPUs (AMD EPYC, Intel Xeon).", "relaxation of the lowest candidates by B3LYP-D4 in C-PCM water, in PySCF, 7 runs (36 atoms): 248 to 1,471 s each on 16 vCPUs (AMD EPYC, Intel Xeon).", "vibrations by B3LYP-D4 in C-PCM water, in PySCF, 12 runs (36 atoms): 1,268 to 1,851 s each on 32 vCPUs (AMD EPYC, Intel Xeon).", "def2-TZVPD single points in PySCF, in four functionals in SMD water, and in ωB97M-V also in C-PCM and a vacuum, 12 runs (36 atoms): 1,072 to 1,574 s each on 8 vCPUs (AMD EPYC, Intel Xeon).", "search by a learned potential (OrbMol-v2) plus a model of solvation, 6 runs (15 to 21 atoms): 94 to 1,065 s each on 16 vCPUs (AMD EPYC, Intel Xeon).", "relaxation of the lowest candidates by B3LYP-D4 in C-PCM water, in PySCF, 3 runs (6 to 15 atoms): 17 to 290 s each on 4 vCPUs (AMD EPYC, Intel Xeon).", "vibrations by B3LYP-D4 in C-PCM water, in PySCF, 4 runs (15 to 21 atoms): 116 to 357 s each on 16 vCPUs (AMD EPYC, Intel Xeon).", "relaxation of the lowest candidates by B3LYP-D4 in C-PCM water, in PySCF, 3 runs (17 to 21 atoms): 169 to 338 s each on 8 vCPUs (AMD EPYC, Intel Xeon).", "def2-TZVPD single points in PySCF, in four functionals in SMD water, and in ωB97M-V also in C-PCM and a vacuum, 6 runs (6 to 21 atoms): 39 to 501 s each on 4 vCPUs (AMD EPYC, Intel Xeon).", "search by a learned potential (OrbMol-v2) plus a model of solvation, 2 runs (6 to 8 atoms): 18 to 161 s each on 4 vCPUs (AMD EPYC).", "vibrations by B3LYP-D4 in C-PCM water, in PySCF, 2 runs (6 to 8 atoms): 21 to 79 s each on 4 vCPUs (AMD EPYC)."]}